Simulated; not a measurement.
{"formula": "Na2YbMoO4(PO4)", "space_group": "Ibca", "property": "relaxed structure and formation energy", "method": {"name": "r²SCAN", "program": "dft", "known_error": "On oxides and halides in our tests, it missed measured formation enthalpies by 0.07 eV per atom and volumes by 1% on average. Its competing phases and elements may have used any of our builds. Put on one zero, their energies agreed within 0.13 meV per atom in nine of ten, but about one magnetic run in fifty ended in another state."}, "notes": ["The values with spin–orbit coupling rest on a further run, with no atom moved and the spins started along c. All the others leave it out.", "The hull is built from a list of measured and predicted phases of these elements, in the same method. Most of those were relaxed by a learned potential and then loosely by DFT, which in a few left the potential's cell as it was.", "In our tests the cohesive energies of 22 transition metals missed by 0.4 eV per atom on average, and a compound carries its elements' errors in proportion.", "A label such as O1 counts that element's sites, in the structure's order.", "Our list of phases has no other structure of this formula, so none was compared.", "r²SCAN binds trivalent Yb too weakly, by about 0.6 eV for each Yb atom beyond its usual error, and divalent YbCl₂ by 0.4, in our tests against measurement. It also puts Yb's filled 4f levels too high, which narrows the gap of a compound of divalent Yb or closes it.", "Beside the open 4f shell of trivalent Ce, Eu or Yb, the gap in r²SCAN usually opens at the 4f levels, and was 4 to 8 times too narrow in our tests on five oxides.", "With spin–orbit coupling a gap in r²SCAN is usually too narrow, so it needn't be nearer the real one than the gap without.", "r²SCAN can choose the wrong magnetic order, or give one to a crystal that really has none."], "caution": "Some of these results are doubtful; see the notes after them.", "structure": {"cell": {"a": 6.806, "b": 12.002, "c": 17.918}, "sites": [["Na", "16f", 0.0085, 0.0577, 0.1535], ["Yb", "8d", 0.25, 0.3217, 0], ["Mo", "8e", 0, 0.25, 0.3231], ["P", "8d", 0.25, 0.0686, 0], ["O", "16f", 0.0422, 0.1302, 0.7694], ["O", "16f", 0.0737, 0.1487, 0.0079], ["O", "16f", 0.2116, 0.2256, 0.3797], ["O", "16f", 0.2375, 0.0078, 0.5684]], "relaxed_in": "r²SCAN", "before_relaxation": {"source": "a calculated one from the Materials Project", "space_group": "Ibca", "cell": {"a": 6.979, "b": 12.294, "c": 18.226}, "sites": [["Na", "16f", 0.0075, 0.0652, 0.1506], ["Yb", "8d", 0.25, 0.3191, 0], ["Mo", "8e", 0, 0.25, 0.3217], ["P", "8d", 0.25, 0.0677, 0], ["O", "16f", 0.037, 0.13, 0.7677], ["O", "16f", 0.0749, 0.144, 0.0109], ["O", "16f", 0.2099, 0.2277, 0.3777], ["O", "16f", 0.2327, 0.0053, 0.5687]]}}, "values": {"formation_energy_eV_per_atom": -2.612, "energy_above_hull_meV_per_atom": 14, "cohesive_energy_eV_per_atom": 5.38, "band_gap_eV": 1.04, "gap_is_direct": true, "least_direct_gap_eV": 1.04, "density_g_per_cm3": 4.3, "volume_Å3_per_atom": 14.07, "magnetic_order": "ferromagnetic", "kind_of_order_is_decided_in_this_method": false, "net_moment_μB_per_formula_unit": 1.0, "formation_energy_with_spin_orbit_eV_per_atom": -2.622, "band_gap_with_spin_orbit_eV": 0.8, "dimensions_of_bonding": 3, "is_polar": false, "nearest_neighbours_Å": {"P–O": 1.53, "Mo–O": 1.75, "Yb–O": 2.24, "Na–O": 2.28}, "neighbours": {"Na": "6 O at 2.28 to 2.92 Å [1 more O at 3.28 Å]", "Yb": "8 O (4 at 2.24, 2 at 2.39 and 2 at 2.40 Å)", "Mo": "4 O (2 at 1.75 and 2 at 1.78 Å) [MoO₄ tetrahedron]", "P": "4 O (2 at 1.53 and 2 at 1.54 Å)", "O1": "1 Mo at 1.75 Å and 2 Na at 2.28 and 2.67 Å", "O2": "1 P at 1.54 Å, 2 Yb at 2.24 and 2.40 Å and 1 Na at 2.86 Å", "O3": "1 Mo at 1.78 Å, 1 Yb at 2.24 Å and 1 Na at 2.92 Å", "O4": "1 P at 1.53 Å, 2 Na at 2.34 and 2.43 Å and 1 Yb at 2.39 Å"}, "shortest_distances_of_other_pairs_Å": {"Na–P": 3.21, "Na–Yb": 3.57, "Na–Na": 3.67, "Yb–Mo": 3.7, "Na–Mo": 3.72, "Yb–Yb": 3.81}, "lowest_mixture_of_other_formulas": [{"formula": "Na2MoO4", "space_group": "Fd-3m", "share_of_atoms": 0.538, "formation_energy_eV_per_atom": -2.239, "structure_is_from": "the Materials Project"}, {"formula": "YbPO4", "space_group": "I4_1/amd", "share_of_atoms": 0.462, "formation_energy_eV_per_atom": -3.079, "structure_is_from": "the Materials Project"}], "energy_above_that_mixture_meV_per_atom": 14}, "notes_on_the_results": {"notes": ["DFT reaches this structure both by itself and after a learned potential has taken the relaxation's first steps. No distortion of lower symmetry was looked for, except any that an order of spins or orbitals brings, so the crystal may be unstable against one.", "The lowest orders that were compared lie within 1 meV per magnetic atom of each other, so in this method the crystal would order only below about 10 K, if at all, unless other pairs of spins couple more strongly.", "Through its 6 O, Na shares a face with 1 Yb, edges with 1 Na and 1 P, and corners with 2 Na (Na–O–Na 101°), 2 Yb, 3 Mo and 1 P. Through its 8 O, Yb shares faces with 2 Na, edges with 2 Yb and 2 P, and corners with 4 Na, 2 Mo and 2 P. Through its 4 O, Mo shares corners with 6 Na and 2 Yb. Through its 4 O, P shares edges with 2 Na and 2 Yb, and corners with 2 Na and 2 Yb.", "The formation energy is relative to bcc Na, fcc Yb, bcc Mo, black P (measured enthalpies usually start from red P or else from white P, which lies higher) and O₂ molecules.", "The relaxed crystal is itself among the listed phases, one from the Materials Project, and the Materials Project or the COD lists a sample in its space group.", "The magnetic order is undecided, since the lowest states are too close to rank with confidence.", "The band gap is direct, at the zone-boundary point k = (0, 0, 1). Both edges of the gap belong to the minority spin. The conduction bands are as low at a point near k = (0.31, 0.25, 0), to within 0.01 eV. Here k is in the reciprocal axes of the conventional cell.", "Its band edges weren't searched for again with spin–orbit coupling, so its gap with that may be too wide."]}, "run_times": {"relaxation_and_ground_state": ["The learned potential PET-MAD, first guess at the structure, which DFT may not use (52 atoms): 20 s on 4 vCPUs (AMD EPYC).", "r²SCAN single point, 21 runs (spin-polarised): from 16 s (52 atoms, 12 k-points, light settings) to 2.1 min (52 atoms, 72 k-points) on 16 vCPUs, summing to 15 min.", "r²SCAN single point (52 atoms, 12 k-points, light settings): 22 s on 4 vCPUs (AMD EPYC).", "r²SCAN relaxation, 2 runs (52 atoms, spin-polarised): 38 s (16 k-points, 6 steps) and 63 s (45 k-points, 8 steps) on 16 vCPUs (AMD EPYC).", "r²SCAN single point with band energies, 3 runs (52 atoms, spin-polarised): from 47 s (12 k-points, bands at 14 k-points) to 86 s (72 k-points, bands at 37 k-points) on 16 vCPUs (AMD EPYC), summing to 3.2 min.", "r²SCAN+SOC single point with band energies (52 atoms, 12 k-points, bands at 14 k-points): 95 s on 16 vCPUs (AMD EPYC).", "Together these used 5.7 vCPU-hours."]}}